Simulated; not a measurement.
{"material": "amorphous Al₀.₉Ta₀.₁O₁.₆ on InGaSb₂", "family": "amorphous insulators on silicon, germanium and other cubic channels", "design": {"channel": "InGaSb2", "host": "Al", "guest": "Ta", "share": 0.1, "nitrogen": 0}, "what": "one cell of amorphous Al₀.₉Ta₀.₁O₁.₆", "formula": "Al41Ta5O74", "method": "Quenched from the melt with the learned potential PET-MAD, which also gave the vibrations, and relaxed with its cell in r²SCAN (our DFT code). The gap with vibrations is from one snapshot, so its difference from the gap at rest is noisy. A gap is at Γ. It passes over one filled level for every 20 anions, and up to as many empty ones that are spread over fewer than ten atoms. The number of empty levels that are passed over is 4 in r²SCAN, 4 in HSE06, and in dielectric-dependent PBE0 3 at rest and 4 in the snapshot. So those four gaps may not all end on the same level. With 3 empty levels passed over in each, and the same filled ones, the gaps would be 4.33, 5.53, 7.21 and 6.81 eV. Our DFT code is version 0.2.0, and VASP is version 6.6.1, in our patched build r10. PET-MAD gives forces in two ways, as the gradient of its energy and by a quicker direct prediction, which needn't agree with it. This cell was quenched with the gradient, and the glasses in the method's own check against measurements with the direct forces. The optical permittivity is from r²SCAN in VASP.", "check_against_measurements": {"summary": "This method failed its check, against internal photoemission from one group on 12 channels and photoemission from seven groups on silicon. Between channels, a change in the insulator's conduction edge over the channel's valence edge was 0.68 eV off (root mean square), where 0.5 was allowed and predicting no change gives 0.70. A change of insulator was 0.69 eV off for electrons, against 0.64, and 0.87 for holes, against 0.92. Without silica, both were about twice as far off as predicting no change. Against internal photoemission, the conduction edges of insulators other than silica lay 0.5 eV too low on silicon, on average, and 0.5 eV too high on germanium. Barriers for holes were 0.7 eV too high on average, and Al₂O₃'s and HfO₂'s on silicon 0.9 to 2.3 eV too high. Nine of the alloy channels weren't compared, SiGe among them. The channel's gap, which the barrier for electrons subtracts, is unchecked, as are the density, the permittivity and the bonds.", "properties": {}}, "caveats": ["By our own rule, a cell is partly crystallised if its cations' strongest Bragg peak is over half a perfect crystal's. Glassy ones have 0.15 to 0.4 of it, and some lie between.", "The hybrid's gaps of these glasses can miss those of real films by about 2 eV either way. Silica's is 9.9 eV against a measured 8.9 (Afanas'ev and Stesmans, 2000)."], "quench_ps": 13.8, "partly_crystallised": false, "density_g_cm3": 3.849, "optical_permittivity_zz": 2.936, "gap_ev": {"r2scan": 4.398, "hse06": 5.614, "dielectric_dependent_pbe0": 7.205, "dielectric_dependent_pbe0_with_vibrations": 7.033}, "cations": {"Al": {"anions_around": 4.561, "median_bond_angstrom": 1.809}, "Ta": {"anions_around": 6.0, "median_bond_angstrom": 1.96}}, "largest_force_left_ev_angstrom": 0.025, "structure_from_learned_potential": {"lattice_angstrom": [[11.095, 0.0, 0.0], [0.0, 11.095, 0.0], [0.0, 0.0, 11.095]], "sites_fractional": [["O", 0.6801, 0.5179, 0.6117], ["O", 0.2923, 0.6031, 0.2156], ["O", 0.5978, 0.3569, 0.8312], ["O", 0.5189, 0.2098, 0.0108], ["O", 0.0475, 0.3287, 0.7485], ["O", 0.9812, 0.098, 0.1006], ["O", 0.9539, 0.8821, 0.0458], ["Al", 0.0133, 0.7252, 0.2218], ["O", 0.9896, 0.2774, 0.2458], ["O", 0.4307, 0.1106, 0.2162], ["O", 0.0968, 0.6932, 0.0832], ["O", 0.756, 0.1633, 0.9107], ["O", 0.8964, 0.8169, 0.2846], ["O", 0.7912, 0.1833, 0.4032], ["Al", 0.5579, 0.0528, 0.6533], ["O", 0.44, 0.1696, 0.6382], ["Al", 0.4581, 0.9505, 0.1866], ["Al", 0.0106, 0.4227, 0.3189], ["O", 0.3419, 0.8467, 0.2157], ["Ta", 0.346, 0.5099, 0.6441], ["O", 0.9775, 0.0405, 0.3266], ["Al", 0.5798, 0.838, 0.9368], ["Al", 0.9286, 0.4941, 0.9626], ["Al", 0.0108, 0.0125, 0.9568], ["Al", 0.0704, 0.6459, 0.7498], ["Ta", 0.8025, 0.6201, 0.6524], ["Al", 0.2619, 0.4474, 0.1538], ["O", 0.5154, 0.9476, 0.0359], ["O", 0.3732, 0.2639, 0.4049], ["Al", 0.2891, 0.2155, 0.6846], ["Al", 0.7144, 0.8408, 0.2678], ["Al", 0.2903, 0.8647, 0.8685], ["O", 0.2565, 0.2277, 0.0714], ["O", 0.3799, 0.9848, 0.4022], ["Ta", 0.6829, 0.3025, 0.9687], ["Ta", 0.5269, 0.2569, 0.4834], ["Al", 0.0396, 0.1656, 0.7323], ["O", 0.2076, 0.0404, 0.2454], ["O", 0.2973, 0.5057, 0.4511], ["O", 0.7268, 0.8807, 0.8791], ["Al", 0.9063, 0.9647, 0.1935], ["O", 0.8346, 0.4325, 0.3365], ["Al", 0.7072, 0.6052, 0.0991], ["O", 0.1425, 0.7944, 0.2711], ["O", 0.8062, 0.7957, 0.6507], ["Al", 0.1297, 0.3834, 0.8912], ["O", 0.1814, 0.7099, 0.8503], ["O", 0.4641, 0.8094, 0.8305], ["O", 0.9237, 0.0045, 0.8041], ["Al", 0.0281, 0.0507, 0.4821], ["Al", 0.9339, 0.2521, 0.0993], ["O", 0.5722, 0.0975, 0.4704], ["Al", 0.5436, 0.9391, 0.4307], ["Al", 0.8007, 0.7392, 0.9197], ["O", 0.5226, 0.9054, 0.5918], ["O", 0.9825, 0.5816, 0.2804], ["O", 0.6324, 0.4654, 0.1106], ["O", 0.3264, 0.7427, 0.0049], ["Al", 0.2146, 0.3445, 0.4297], ["O", 0.5541, 0.8727, 0.2824], ["O", 0.9549, 0.5472, 0.6573], ["Al", 0.9419, 0.8716, 0.7033], ["Al", 0.4053, 0.2328, 0.1202], ["O", 0.1646, 0.1888, 0.4003], ["O", 0.0779, 0.146, 0.8948], ["O", 0.6744, 0.2788, 0.5907], ["O", 0.4257, 0.6549, 0.5972], ["Al", 0.0691, 0.4284, 0.6251], ["Al", 0.2426, 0.7467, 0.1442], ["O", 0.0679, 0.7783, 0.6498], ["O", 0.7242, 0.062, 0.6574], ["O", 0.2489, 0.347, 0.598], ["O", 0.0139, 0.3628, 0.0145], ["O", 0.1743, 0.4037, 0.2756], ["Al", 0.1946, 0.8425, 0.5774], ["O", 0.5741, 0.0409, 0.8129], ["O", 0.9512, 0.7579, 0.8412], ["Al", 0.4875, 0.0703, 0.9372], ["O", 0.1759, 0.5508, 0.6611], ["Al", 0.2851, 0.6112, 0.9231], ["O", 0.2941, 0.8608, 0.6985], ["O", 0.1444, 0.9175, 0.929], ["Al", 0.8346, 0.832, 0.4887], ["O", 0.7526, 0.9601, 0.1739], ["O", 0.5088, 0.5742, 0.3318], ["O", 0.7238, 0.6671, 0.2446], ["Ta", 0.3575, 0.6356, 0.3715], ["O", 0.2362, 0.4783, 0.9995], ["Al", 0.2329, 0.1578, 0.9317], ["O", 0.7768, 0.2701, 0.1358], ["O", 0.6511, 0.719, 0.0098], ["Al", 0.4395, 0.7993, 0.6735], ["O", 0.4091, 0.3822, 0.178], ["Al", 0.8305, 0.5912, 0.3375], ["O", 0.8309, 0.669, 0.4732], ["O", 0.2868, 0.7695, 0.4561], ["O", 0.3361, 0.0387, 0.9008], ["O", 0.7046, 0.8846, 0.4263], ["O", 0.9338, 0.9389, 0.5506], ["O", 0.3695, 0.5402, 0.8052], ["O", 0.8566, 0.6191, 0.0329], ["Al", 0.7486, 0.0293, 0.8163], ["Al", 0.2399, 0.9031, 0.3394], ["Al", 0.082, 0.1402, 0.2619], ["Al", 0.5414, 0.4472, 0.2399], ["O", 0.8036, 0.4073, 0.9286], ["Al", 0.7951, 0.1642, 0.5555], ["O", 0.0615, 0.4038, 0.4706], ["O", 0.4785, 0.3989, 0.5983], ["Al", 0.767, 0.2924, 0.2996], ["O", 0.9531, 0.1623, 0.5916], ["O", 0.0475, 0.5286, 0.8661], ["O", 0.154, 0.9514, 0.4738], ["Al", 0.3149, 0.1184, 0.3422], ["Al", 0.6178, 0.3945, 0.6833], ["O", 0.7588, 0.6275, 0.8122], ["O", 0.6037, 0.3326, 0.3369], ["Al", 0.0612, 0.7834, 0.9589], ["O", 0.1743, 0.1107, 0.672], ["O", 0.2629, 0.2832, 0.8345]]}, "structure_after_r2scan": {"lattice_angstrom": [[11.263, 0.283, 0.183], [0.283, 11.153, -0.173], [0.183, -0.173, 10.984]], "sites_fractional": [["O", 0.6818, 0.5143, 0.6179], ["O", 0.3013, 0.5979, 0.1937], ["O", 0.5936, 0.3634, 0.838], ["O", 0.5163, 0.2073, 0.009], ["O", 0.0507, 0.3332, 0.741], ["O", 0.9863, 0.0992, 0.0971], ["O", 0.9492, 0.8895, 0.0422], ["Al", 0.033, 0.72, 0.25], ["O", 0.9989, 0.2765, 0.2431], ["O", 0.4217, 0.1078, 0.2104], ["O", 0.1018, 0.7207, 0.1008], ["O", 0.7486, 0.1607, 0.9096], ["O", 0.9128, 0.8188, 0.299], ["O", 0.7902, 0.1905, 0.4064], ["Al", 0.5607, 0.0546, 0.653], ["O", 0.4457, 0.1764, 0.6407], ["Al", 0.4516, 0.9464, 0.1877], ["Al", 0.0159, 0.4205, 0.3168], ["O", 0.3474, 0.834, 0.2224], ["Ta", 0.3459, 0.5168, 0.6395], ["O", 0.9824, 0.0422, 0.3235], ["Al", 0.5791, 0.8355, 0.9325], ["Al", 0.9179, 0.4869, 0.9543], ["Al", 0.0061, 0.0138, 0.9488], ["Al", 0.0633, 0.6471, 0.755], ["Ta", 0.8021, 0.6154, 0.6495], ["Al", 0.2628, 0.4472, 0.1459], ["O", 0.5085, 0.9453, 0.0352], ["O", 0.3826, 0.2644, 0.4048], ["Al", 0.2939, 0.2235, 0.6793], ["Al", 0.7113, 0.8426, 0.2669], ["Al", 0.2951, 0.8722, 0.8767], ["O", 0.2527, 0.2285, 0.0718], ["O", 0.3799, 0.9883, 0.4026], ["Ta", 0.6792, 0.3044, 0.97], ["Ta", 0.5322, 0.2559, 0.4807], ["Al", 0.0519, 0.1745, 0.7199], ["O", 0.209, 0.0228, 0.2502], ["O", 0.2918, 0.5178, 0.4462], ["O", 0.724, 0.8786, 0.8823], ["Al", 0.9099, 0.9632, 0.1939], ["O", 0.8375, 0.4332, 0.3322], ["Al", 0.7012, 0.6065, 0.099], ["O", 0.1714, 0.7557, 0.3096], ["O", 0.8052, 0.7902, 0.6513], ["Al", 0.1274, 0.3888, 0.8895], ["O", 0.1688, 0.6999, 0.8586], ["O", 0.4676, 0.8128, 0.828], ["O", 0.9145, 0.9944, 0.8072], ["Al", 0.0111, 0.0324, 0.4803], ["Al", 0.9383, 0.2538, 0.0993], ["O", 0.5752, 0.0934, 0.4683], ["Al", 0.5407, 0.9382, 0.4315], ["Al", 0.8017, 0.7387, 0.9235], ["O", 0.5168, 0.91, 0.5927], ["O", 0.9849, 0.5772, 0.2776], ["O", 0.6284, 0.4698, 0.1111], ["O", 0.3242, 0.7453, 0.9952], ["Al", 0.2217, 0.3524, 0.4216], ["O", 0.5554, 0.8787, 0.278], ["O", 0.9589, 0.5519, 0.6545], ["Al", 0.9346, 0.8651, 0.7039], ["Al", 0.3999, 0.2311, 0.1181], ["O", 0.1793, 0.2015, 0.3796], ["O", 0.0754, 0.1408, 0.8814], ["O", 0.671, 0.2765, 0.5966], ["O", 0.4288, 0.6545, 0.6079], ["Al", 0.0791, 0.4333, 0.6228], ["Al", 0.252, 0.7437, 0.1414], ["O", 0.0701, 0.7808, 0.6548], ["O", 0.7246, 0.0601, 0.656], ["O", 0.2517, 0.3532, 0.5927], ["O", 0.0097, 0.3613, 0.0094], ["O", 0.1769, 0.4116, 0.2709], ["Al", 0.1948, 0.8473, 0.5901], ["O", 0.5737, 0.0383, 0.8124], ["O", 0.9494, 0.7555, 0.8455], ["Al", 0.4837, 0.0681, 0.9382], ["O", 0.1757, 0.5548, 0.6628], ["Al", 0.28, 0.6091, 0.9201], ["O", 0.2908, 0.8606, 0.7102], ["O", 0.1432, 0.9173, 0.9303], ["Al", 0.8315, 0.8232, 0.4841], ["O", 0.7589, 0.9604, 0.1854], ["O", 0.4937, 0.5823, 0.3249], ["O", 0.7275, 0.6735, 0.2436], ["Ta", 0.34, 0.6465, 0.3607], ["O", 0.228, 0.4799, 0.9949], ["Al", 0.2253, 0.1581, 0.9292], ["O", 0.7819, 0.2738, 0.1364], ["O", 0.6473, 0.7211, 0.0124], ["Al", 0.4381, 0.8034, 0.672], ["O", 0.4084, 0.3794, 0.1753], ["Al", 0.8317, 0.5897, 0.3291], ["O", 0.8291, 0.662, 0.47], ["O", 0.3068, 0.7827, 0.473], ["O", 0.3343, 0.0381, 0.9049], ["O", 0.6991, 0.8752, 0.4283], ["O", 0.9243, 0.9271, 0.5475], ["O", 0.3677, 0.5328, 0.804], ["O", 0.8494, 0.614, 0.0319], ["Al", 0.7452, 0.0246, 0.8168], ["Al", 0.2482, 0.901, 0.3537], ["Al", 0.0888, 0.137, 0.2594], ["Al", 0.5329, 0.4484, 0.2386], ["O", 0.7999, 0.399, 0.9232], ["Al", 0.7931, 0.1649, 0.5597], ["O", 0.0655, 0.4055, 0.4682], ["O", 0.48, 0.4011, 0.596], ["Al", 0.7669, 0.2978, 0.3014], ["O", 0.9526, 0.152, 0.5923], ["O", 0.0383, 0.5268, 0.8654], ["O", 0.1489, 0.9508, 0.4826], ["Al", 0.3157, 0.1189, 0.3398], ["Al", 0.6121, 0.3986, 0.6873], ["O", 0.7642, 0.628, 0.8133], ["O", 0.6038, 0.3386, 0.335], ["Al", 0.0602, 0.7873, 0.9631], ["O", 0.1884, 0.1192, 0.6606], ["O", 0.2559, 0.2823, 0.8351]]}, "run_times": ["r²SCAN and HSE06 on the channel's crystal in our DFT code (8 atoms): 296 s on 16 vCPUs (Intel Xeon).", "melt and quench of the insulator on the channel with PET-MAD, 10 runs (292 atoms): 1,198 to 2,751 s each on 16 vCPUs (AMD EPYC).", "r²SCAN relaxation of the stack in our DFT code, 10 runs (292 atoms): 301 to 688 s each on 16 vCPUs (AMD EPYC, Intel Xeon).", "melt, quench and vibrations of the glass with PET-MAD, on its energy's gradient, 6 runs (120 atoms): 2,343 to 4,882 s each on 4 vCPUs (AMD EPYC, Intel Xeon).", "r²SCAN relaxation of the glass in our DFT code, 6 runs (120 atoms): 90 to 386 s each on 16 vCPUs (AMD EPYC, Intel Xeon).", "levels of the glass in our DFT code, once with HSE06 and twice with dielectric-dependent PBE0, 6 runs (120 atoms): 142 to 368 s each on 16 vCPUs (AMD EPYC)."]}